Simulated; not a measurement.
{"formula": "K2MgSnPo4", "space_group": "I-42m", "property": "relaxed structure and formation energy", "method": {"name": "r²SCAN+rVV10", "program": "our DFT code", "known_error": "On compounds with a large volume per atom in our tests, it missed measured formation enthalpies by 0.06 eV per atom and volumes by 1.7% on average."}, "notes": ["A learned potential took the relaxation's first steps, and DFT finished it. No distortion of lower symmetry was looked for, except any that an order of spins or orbitals brings, so the crystal may be unstable against one.", "The values with spin–orbit coupling rest on a further run, with no atom moved. All the others leave it out. In our tests on six compounds, our DFT code and VASP differed by 0.01 eV per atom on average in the coupling's effect on the formation energy.", "The hull is built from a list of measured and predicted phases of these elements, in the same method. Most of those were relaxed by a learned potential and then loosely by DFT, which in a few left the potential's cell as it was.", "Without spin–orbit coupling, which lowers free atoms of Tl, Pb, Bi and Po, the cohesive energy is too high.", "The density takes Po's mass number as 209.", "Our list of phases has no other structure of this formula, so none was compared.", "Nearly all the compounds of Po from which the hull is built are copies of like elements' compounds, so a missing competing phase is likelier than usual.", "Polonium has no stable isotope, so this crystal is radioactive.", "Its two gaps alone don't show whether spin–orbit coupling has inverted the bands.", "Without spin–orbit coupling, the gap in r²SCAN+rVV10 of a compound of Pb, Bi or Po can be far wider than the real one, as it is in PbTe and Bi₂Te₃.", "With spin–orbit coupling a gap in r²SCAN+rVV10 is usually too narrow, unless the bands are inverted, so it needn't be nearer the real one than the gap without."], "values": {"formation_energy_eV_per_atom": -0.726, "energy_above_hull_meV_per_atom": 0, "cohesive_energy_eV_per_atom": 2.84, "band_gap_eV": 0.8, "gap_is_direct": false, "least_direct_gap_eV": 0.93, "density_g_per_cm3": 6.11, "volume_Å3_per_atom": 35.92, "magnetic_order": "none", "formation_energy_with_spin_orbit_eV_per_atom": -0.658, "band_gap_with_spin_orbit_eV": 0.37, "least_direct_gap_with_spin_orbit_eV": 0.91, "dimensions_of_bonding": 3, "is_polar": false, "nearest_neighbours_Å": {"Sn–Po": 2.88, "Mg–Po": 2.93, "K–K": 3.7}, "neighbours": {"K": "2 K at 3.70 Å and 8 Po (4 at 3.71 and 4 at 3.75 Å)", "Mg": "4 Po at 2.93 Å [tetrahedron, angles 99 to 115°]", "Sn": "4 Po at 2.88 Å [tetrahedron, angles 102 to 113°]", "Po": "1 Sn at 2.88 Å, 1 Mg at 2.93 Å and 4 K (2 at 3.71 and 2 at 3.75 Å)"}, "shortest_distances_of_other_pairs_Å": {"Mg–Sn": 3.7}, "lowest_mixture_of_other_formulas": [{"formula": "K2SnPo3", "space_group": "Cmce", "share_of_atoms": 0.75, "formation_energy_eV_per_atom": -0.681, "structure_is_by_analogy": true}, {"formula": "MgPo", "space_group": "P6_3mc", "share_of_atoms": 0.25, "formation_energy_eV_per_atom": -0.733, "structure_is_by_analogy": true}], "energy_above_that_mixture_meV_per_atom": -32}, "structure": {"cell": {"a": 8.809, "c": 7.408}, "sites": [["K", "4c", 0, 0.5, 0], ["Mg", "2a", 0, 0, 0], ["Sn", "2b", 0, 0, 0.5], ["Po", "8i", 0.1794, 0.1794, 0.2558]], "relaxed_in": "r²SCAN+rVV10", "before_relaxation": {"source": "a guess, made by putting other elements into another crystal's structure, with its cell estimated from like compounds, by learned potentials and a fit to DFT's volumes", "space_group": "I-42m", "cell": {"a": 8.935, "c": 7.488}, "sites": [["K", "4c", 0, 0.5, 0], ["Mg", "2a", 0, 0, 0], ["Sn", "2b", 0, 0, 0.5], ["Po", "8i", 0.1763, 0.1763, 0.2545]]}}, "notes_on_the_results": {"notes": ["The formation energy is relative to bcc K, hcp Mg, grey Sn and simple cubic Po.", "The relaxed crystal is itself among the listed phases, one built by analogy with a form of K₂MgSnTe₄.", "No moments survive from a start with parallel spins.", "The band gap is indirect, from a point near k = (0.2, 0.2, 0) to the zone-boundary point k = (1, 0, 0). The least direct gap lies at the zone-boundary point k = (1, 0, 0). Here k is in the reciprocal axes of the conventional cell."]}, "run_times": {"relaxation_and_ground_state": ["The learned potential PET-MAD, first guess at the structure, which DFT may not use (8 atoms): 7 s on 4 vCPUs (AMD EPYC).", "Our DFT code, r²SCAN+rVV10 single point, 2 runs (8 atoms): 13 s (3×3×3 k-mesh) and 50 s (32 k-points, spin-polarised) on 4 vCPUs (Intel Xeon).", "Our DFT code, r²SCAN+rVV10 relaxation (8 atoms, 4×4×4 k-mesh, 13 steps): 4.0 min on 4 vCPUs (Intel Xeon).", "Our DFT code, r²SCAN+rVV10 relaxation (8 atoms, 5×5×5 k-mesh, 3 steps): 17 s on 16 vCPUs (Intel Xeon).", "Our DFT code, r²SCAN+rVV10 single point with band energies, 2 runs (8 atoms, 32 k-points): 22 s (bands at 12 k-points) and 29 s (bands at 38 k-points) on 4 vCPUs (Intel Xeon).", "Our DFT code, r²SCAN+rVV10+SOC single point with band energies, 2 runs (8 atoms, 3×3×3 k-mesh): 33 s (bands at 8 k-points) and 1.7 min (with a search for the band edges over many further k-points) on 16 vCPUs (Intel Xeon).", "Together these used 65 vCPU-minutes."]}}